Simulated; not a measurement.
{"formula": "Zr5Pd9P7", "space_group": "Amm2", "property": "relaxed structure and formation energy", "method": {"name": "r²SCAN", "program": "dft", "known_error": "On compounds other than oxides and halides in our tests, it missed measured formation enthalpies by 0.06 eV per atom and volumes by 1.6% on average. Its competing phases and elements may have used any of our builds. Put on one zero, their energies agreed within 0.13 meV per atom in nine of ten, but about one magnetic run in fifty ended in another state."}, "notes": ["A learned potential took the relaxation's first steps, and DFT finished it. No distortion of lower symmetry was looked for, except any that an order of spins or orbitals brings, so the crystal may be unstable against one.", "The hull is built from a list of measured and predicted phases of these elements, in the same method. Most of those were relaxed by a learned potential and then loosely by DFT, which in a few left the potential's cell as it was.", "In our tests the cohesive energies of 22 transition metals missed by 0.4 eV per atom on average, and a compound carries its elements' errors in proportion.", "The states at the Fermi level are averaged over about 0.1 eV.", "A label such as Zr1 counts that element's sites, in the structure's order.", "Our list of phases has no other structure of this formula, so none was compared."], "structure": {"cell": {"a": 3.829, "b": 26.478, "c": 6.519}, "sites": [["Zr", "2a", 0, 0, 0], ["Zr", "4d", 0, 0.0888, 0.384], ["Zr", "4e", 0.5, 0.2287, 0.7895], ["Pd", "2b", 0.5, 0, 0.3557], ["Pd", "4d", 0, 0.1393, 0.8316], ["Pd", "4d", 0, 0.1968, 0.459], ["Pd", "4e", 0.5, 0.0586, 0.7331], ["Pd", "4e", 0.5, 0.1581, 0.1754], ["P", "2a", 0, 0, 0.6012], ["P", "4d", 0, 0.214, 0.0758], ["P", "4e", 0.5, 0.0682, 0.0986], ["P", "4e", 0.5, 0.144, 0.5872]], "relaxed_in": "r²SCAN", "before_relaxation": {"source": "a measured one from the Crystallography Open Database", "space_group": "Amm2", "cell": {"a": 3.815, "b": 26.319, "c": 6.511}, "sites": [["Zr", "2a", 0, 0, 0], ["Zr", "4d", 0, 0.0888, 0.3853], ["Zr", "4e", 0.5, 0.2281, 0.8047], ["Pd", "2b", 0.5, 0, 0.3516], ["Pd", "4d", 0, 0.136, 0.8557], ["Pd", "4d", 0, 0.1966, 0.4759], ["Pd", "4e", 0.5, 0.0578, 0.7306], ["Pd", "4e", 0.5, 0.1596, 0.1891], ["P", "2a", 0, 0, 0.5999], ["P", "4d", 0, 0.2144, 0.0912], ["P", "4e", 0.5, 0.0696, 0.0967], ["P", "4e", 0.5, 0.1434, 0.5961]]}}, "values": {"formation_energy_eV_per_atom": -1.007, "energy_above_hull_meV_per_atom": 0, "cohesive_energy_eV_per_atom": 5.25, "band_gap_eV": 0.0, "states_at_fermi_level_per_eV_per_atom": 0.28, "unenhanced_sommerfeld_coefficient_mJ_per_K2_per_mol_of_atoms": 0.67, "density_g_per_cm3": 8.19, "volume_Å3_per_atom": 15.74, "magnetic_order": "none", "dimensions_of_bonding": 3, "is_polar": true, "nearest_neighbours_Å": {"Pd–P": 2.4, "Zr–P": 2.6}, "neighbours": {"Zr1": "5 P (1 at 2.60 and 4 at 2.71 Å), 6 Pd (2 at 3.01 and 4 at 3.02 Å) and 2 Zr at 3.43 Å", "Zr2": "5 P (2 at 2.72, 1 at 2.74 and 2 at 2.75 Å), 8 Pd at 2.90 to 3.21 Å and 1 Zr at 3.43 Å", "Zr3": "5 P (1 at 2.60, 2 at 2.70 and 2 at 2.81 Å), 8 Pd at 2.96 to 3.13 Å and 2 Zr at 3.45 Å", "Pd1": "4 P (2 at 2.46 and 2 at 2.50 Å), 2 Pd at 2.91 Å and 6 Zr (2 at 3.01 and 4 at 3.04 Å) [PdP₄ tetrahedron, angles 94 to 116°]", "Pd2": "5 P (2 at 2.49, 1 at 2.54 and 2 at 3.20 Å), 5 Pd (1 at 2.87, 2 at 2.94 and 2 at 2.99 Å) and 3 Zr (2 at 3.06 and 1 at 3.21 Å)", "Pd3": "4 P (1 at 2.48, 2 at 2.51 and 1 at 2.54 Å), 3 Pd (2 at 2.85 and 1 at 2.87 Å) and 5 Zr (1 at 2.90, 2 at 2.96 and 2 at 3.00 Å) [PdP₄ tetrahedron, angles 97 to 115°]", "Pd4 and Pd5": "4 P at 2.40 to 2.71 Å, 4 Pd at 2.85 to 3.10 Å and 4 Zr at 2.98 to 3.13 Å [PdP₄ tetrahedron, uneven bonds, angles 94 to 122°]", "P1": "6 Pd (2 at 2.50 and 4 at 2.61 Å) and 3 Zr (1 at 2.60 and 2 at 2.74 Å)", "P2": "5 Pd (1 at 2.48, 2 at 2.51 and 2 at 2.54 Å) and 4 Zr (2 at 2.70 and 2 at 2.81 Å)", "P3": "5 Pd (3 at 2.40 to 2.46 and 2 at 3.20 Å) and 4 Zr (2 at 2.71 and 2 at 2.72 Å)", "P4": "6 Pd at 2.45 to 2.71 Å and 3 Zr (1 at 2.60 and 2 at 2.75 Å)"}, "lowest_mixture_of_other_formulas": [{"formula": "Pd3P", "space_group": "Pnma", "share_of_atoms": 0.381, "formation_energy_eV_per_atom": -0.509, "structure_is_from": "the Materials Project"}, {"formula": "Zr3Pd4P3", "space_group": "Pnma", "share_of_atoms": 0.357, "formation_energy_eV_per_atom": -1.114, "structure_is_from": "the Materials Project"}, {"formula": "ZrP", "space_group": "P6_3/mmc", "share_of_atoms": 0.262, "formation_energy_eV_per_atom": -1.557, "structure_is_from": "the Materials Project"}], "energy_above_that_mixture_meV_per_atom": -8}, "measured": ["Measured at an unlisted temperature: a = 3.815 Å, b = 26.319 Å and c = 6.511 Å (Heerdmann et al., Zeitschrift für anorganische und allgemeine Chemie 626, 1393, 2000; COD 1526310). The relaxed volume is 1.1% larger. In the measured cell, the relaxed fractional coordinates put every atom within 0.14 Å of its measured place.", "Measured: volume 15.57 Å³/atom (diffraction)."], "notes_on_the_results": {"notes": ["Through their 5 P, Zr1 and Zr3 each share edges with 4 Zr and 8 Pd, and corners with 6 Zr (Zr–P–Zr 121 to 142°) and 10 Pd. Through its 5 P, Zr2 shares edges with 3 Zr and 9 Pd, and corners with 6 Zr (Zr–P–Zr 118 to 142°) and 10 Pd. Through its 4 to 5 P, each Pd shares edges with 4 to 6 Zr and 2 to 7 Pd, and corners with 2 to 8 Zr and 8 to 14 Pd (Pd–P–Pd 94 to 146°).", "The formation energy is relative to ω-Zr (lower in r²SCAN than its usual form), fcc Pd (ferromagnetic in r²SCAN, unlike the real metal; the moments lower that metal by about 10 meV per Pd atom) and black P (measured enthalpies usually start from red P or else from white P, which lies higher).", "The relaxed crystal is itself among the listed phases, one from the Materials Project, and the Materials Project or the COD lists a sample in its space group.", "No lower state came from starting with parallel spins."]}, "run_times": {"relaxation_and_ground_state": ["The learned potential PET-MAD, first guess at the structure, which DFT may not use (21 atoms): 9 s on 4 vCPUs (AMD EPYC).", "r²SCAN single point, 2 runs (21 atoms): 20 s (96 k-points, light settings) and 35 s (36 k-points, spin-polarised) on 4 vCPUs (AMD EPYC).", "r²SCAN single point, 3 runs (21 atoms): from 17 s (96 k-points, spin-polarised, light settings) to 29 s (256 k-points) on 16 vCPUs (AMD EPYC), summing to 65 s.", "r²SCAN relaxation (21 atoms, 112 k-points, 5 steps): 32 s on 16 vCPUs (AMD EPYC).", "r²SCAN single point with band energies (21 atoms, 120 k-points, bands at 124 k-points): 38 s on 16 vCPUs (AMD EPYC).", "Together these used 40 vCPU-minutes."]}}